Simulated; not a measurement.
{"formula": "VCl3", "space_group": "R-3", "property": "relaxed structure and ground state", "method": {"name": "rVV10", "program": "VASP 6.6.1", "in_general": "The crystal is relaxed with density functional theory in VASP, a plane-wave PAW code, using rVV10, a nonlocal van der Waals functional, with spin. DFT starts from a learned potential's guess (PET-MAD or PET-OMat) where that lies near the starting structure, and from the starting structure too where the guess goes far. A few collinear magnetic orders are tried wherever a moment survives, and the relaxation keeps the starting symmetry unless such an order lowers it. All this is at 0 K, for perfectly ordered crystals, without zero-point energy, spin–orbit coupling or a Hubbard U. VASP gives the energies, forces and stresses, and our own optimiser moves the atoms and the cell, with the stress corrected for the finite cutoff.", "caveats": ["This functional's exchange is a GGA's, which makes a magnetic insulator's gap far too narrow, or closes it. In our test rev-vdW-DF2 gave NiCl₂ 1.0 eV, where HSE06 gave 4.2.", "The ground state's runs didn't search the filling of the open d or f shell, so a state of lower energy, perhaps with a gap, may have been missed."]}, "notes": ["This functional's exchange is a GGA's, which makes a magnetic insulator's gap far too narrow, or closes it. In our test rev-vdW-DF2 gave NiCl₂ 1.0 eV, where HSE06 gave 4.2."], "caution": "Some of these results are doubtful; see the notes after them.", "structure": {"cell": {"a": 5.998, "c": 17.149}, "sites": [["V", "6c", 0, 0, 0.1667], ["Cl", "18f", 0.0003, 0.3459, 0.4201]], "relaxed_in": "rVV10", "starting_structure": "a measured one from the Crystallography Open Database", "before_relaxation": {"space_group": "R-3", "cell": {"a": 6.012, "c": 17.34}, "sites": [["V", "6c", 0, 0, 0.1667], ["Cl", "18f", 0, 0.3333, 0.422]]}}, "values": {"volume_Å3_per_atom": 22.26, "density_g_per_cm3": 2.93, "formation_energy_eV_per_atom": -1.46, "band_gap_eV": 0.0, "magnetic_order": "ferromagnetic", "net_spin_moment_μB_per_formula_unit": 2.0, "largest_atomic_spin_moment_μB": 1.69}, "measured": ["Measured at an unlisted temperature: a = 6.012 Å and c = 17.340 Å (Klemm and Krose, Zeitschrift für anorganische und allgemeine Chemie 253, 218, 1947; COD 1536707). Cells that old were often given in kX units, and so may be 0.2% too short. The relaxed volume is 1.6% smaller. In the measured cell, the relaxed fractional coordinates put every atom within 0.09 Å of its measured place."], "notes_on_the_results": {"notes": ["Relaxed VCl₃: space group R-3, 8 atoms in the primitive cell, 22.26 Å³ per atom, 2.93 g/cm³", "Neighbours: V has 6 Cl (3 at 2.39 and 3 at 2.40 Å) [VCl₆ octahedron]. Cl has 2 V at 2.39 and 2.40 Å (93° apart). The shortest V–V distance is 3.46 Å.", "The strongest bonds, judged by their lengths, form layers, and the shortest contact between those is Cl–Cl at 3.57 Å.", "DFT ends in this structure both from the starting structure and from a learned potential's guess.", "Formation energy: −1.460 eV per atom, from bcc V (space group Im-3m) and Cl₂ molecules.", "Magnetism: undecided, since the lowest states are too close to rank with confidence. One has opposed spins and no net moment, and the results here are for another, which is ferromagnetic, with a net moment of 2.00 μB per formula unit (μ₀M = 0.262 T). The moments within atomic spheres, whose radii are about 0.4 of each atom's shortest bond and so grow with it, are V 1.69 μB.", "This is the lowest state found from 14 collinear starts. On the structure relaxed from parallel spins, rougher runs with fewer k-points give the states these energies in meV per V, by the share of V–V pairs that are opposed: parallel, 0; none at 3.46 Å, all at 5.71 Å and all at 6.68 Å, +5.5; 1/3 at 3.46 Å, none at 5.71 Å and 4/9 at 6.68 Å, +17.6; 1/3 at 3.46 Å, none at 5.71 Å and 1/3 at 6.68 Å, +17.9; all at 3.46 Å, all at 5.71 Å and 1/3 at 6.68 Å, +111. With each relaxed and with the full k-points, the best other state lies 5.5 meV per V higher. The list leaves out further states, from +18.0 up.", "The V ions lie on a symmetry axis with their d level partly filled. Uniform strains that split it led to no clearly lower state, but no run started from a Jahn–Teller distortion that alternates from ion to ion. So rVV10 could have missed a gap that needs such a distortion, or an order of the orbitals or charges.", "Band gap (rVV10): none, so it is a metal. The density of states at the Fermi level, averaged over about 0.1 eV, is 0.87 per eV per atom. Its spin polarisation is 100%, in favour of the majority spin. It is a half-metal: the minority spin has a gap of 2.96 eV, with the Fermi level 1.81 eV above the gap's lower edge."]}, "run_times": {"this_calculation": ["VASP, rVV10 single point, 12 runs (8 atoms, light settings): from 33 s (25 k-points, spin-polarised) to 2.3 min (4×4×4 k-mesh, spin-polarised) on 16 vCPUs, summing to 15 min.", "VASP, rVV10 single point, 7 runs (spin-polarised, light settings): from 98 s (16 atoms, 49 k-points) to 18 min (32 atoms, 32 k-points) on 32 vCPUs (AMD EPYC), summing to 35 min.", "The learned potential PET-OMat, finite-difference Hessian to precondition DFT's relaxation, 9 runs: from 10 s (8 atoms) to 15 s (32 atoms) on 4 vCPUs (AMD EPYC), summing to 1.7 min.", "VASP, rVV10 relaxation, 5 runs (8 atoms, spin-polarised): from 4.4 min (5×5×5 k-mesh, 3 steps) to 13 min (8×8×8 k-mesh, 3 steps) on 16 vCPUs (AMD EPYC), summing to 41 min.", "VASP, rVV10 relaxation, 4 runs (spin-polarised): from 15 min (16 atoms, 256 k-points, 3 steps) to 3.1 h (32 atoms, 18 k-points, 11 steps) on 32 vCPUs, summing to 5.8 h.", "VASP, rVV10 single point with band energies (8 atoms, 8×8×8 k-mesh, bands at 234 k-points, spin-polarised): 8.8 min on 16 vCPUs (Intel Xeon).", "Together these used 221 vCPU-hours."]}}